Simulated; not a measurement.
{"formula": "V3(P2O7)2", "space_group": "P2_1/c", "property": "band gap", "method": {"name": "HSE06, without phonons or spin–orbit coupling", "program": "dft", "known_error": "In our tests on seven magnetic oxides of Ti or V, HSE06's gap was 0.9 to 2.2 eV wider than the measured one."}, "notes": ["HSE06 can hold up moments and open a false gap in a compound that is really a metal, as many with one d electron or a mixed valence are.", "Coordinates of k are in the reciprocal axes of the conventional cell.", "The remaining notes are on the crystal's structure and ground state.", "r²SCAN+U can choose the wrong magnetic order, or give one to a crystal that really has none."], "caution": "The crystal's structure or ground state is in some doubt; see the notes after the results.", "structure": {"cell": {"a": 7.228, "b": 7.833, "c": 9.396, "beta": 110.88}, "sites": [["V", "2a", 0, 0, 0], ["V", "4e", 0.1888, 0.1289, 0.5279], ["P", "4e", 0.1203, 0.7119, 0.8049], ["P", "4e", 0.402, 0.0521, 0.2949], ["O", "4e", -0.0025, 0.7143, 0.6334], ["O", "4e", 0.0382, 0.5807, 0.8915], ["O", "4e", 0.1475, 0.6187, 0.3809], ["O", "4e", 0.2695, 0.1219, 0.1383], ["O", "4e", 0.3243, 0.6384, 0.8067], ["O", "4e", 0.3706, 0.1574, 0.4196], ["O", "4e", 0.3833, 0.5231, 0.1823]], "relaxed_in": "r²SCAN+U (U = 1 eV on V)", "starting_structure": "a calculated one from the Materials Project"}, "values": {"band_gap_eV": 0.56, "gap_type": "direct", "valence_top_at": "zone-boundary point k = (0.5, 0.5, 0)", "conduction_bottom_at": "zone-boundary point k = (0.5, 0.5, 0)", "least_direct_gap_eV": 0.56, "sizes_of_the_largest_moments_within_atomic_spheres_μB": {"V": 2.15}}, "ground_state": {"method": "r²SCAN+U", "program": "dft", "energy_above_hull_meV_per_atom": 27, "band_gap_eV": 0.0, "magnetic_order": "antiferromagnetic", "kind_of_order_is_decided_in_this_method": false}, "notes_on_the_results": {"notes": ["The conduction bands are as low at the zone-boundary point k = (0.5, 0, 0), to within 0.01 eV.", "The structure was relaxed as a metal's, since r²SCAN+U leaves it no gap.", "The remaining notes are on the crystal's structure and ground state.", "The magnetic order is undecided, since the lowest states are too close to rank with confidence.", "The ground state's Fermi level lies less than 0.1 eV above a gap of about 0.6 eV, with 2 electrons between them for every 42 atoms, and about 0.2 eV below a gap of about 1.9 eV, with 4 holes between them for every 42 atoms.", "The crystal comes out as a metal with its U, which suits insulators: a U favours moments, and an order of charges or orbitals that would open a gap can be missed."]}, "run_times": {"this_property": ["HSE06 single point with band energies, 3 runs (42 atoms, 30 k-points, spin-polarised): from 2.4 min to 2.6 min (both of those: bands at 6 k-points) on 32 vCPUs (AMD EPYC), summing to 7.6 min.", "PBEsol+U single point, 2 runs (42 atoms, 6 k-points, spin-polarised): 19 to 24 s each on 4 vCPUs (AMD EPYC).", "PBEsol+U search for the lowest filling of the orbitals (42 atoms, 6 k-points, spin-polarised, light settings): 90 s on 4 vCPUs (AMD EPYC).", "Together these used 4.2 vCPU-hours."]}}